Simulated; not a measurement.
{"formula": "Ba3MnNpS6", "space_group": "R-3c", "property": "relaxed structure and formation energy", "method": {"name": "r²SCAN+rVV10", "program": "dft", "known_error": "On compounds of Pa to Cm in our tests, with or without rVV10, it missed over 50 measured formation enthalpies by 0.07 to 0.08 eV per atom and 147 volumes by 2.2% on average."}, "notes": ["A learned potential took the relaxation's first steps, and DFT finished it. No distortion of lower symmetry was looked for, except any that an order of spins or orbitals brings, so the crystal may be unstable against one.", "The values with spin–orbit coupling rest on a further run, with no atom moved and the spins started along c. All the others leave it out. With Pa to Cm we haven't tested the coupling's effect on the formation energy against measurement, and it can differ much between functionals and between programs.", "The hull is built from a list of measured and predicted phases of these elements, in the same method. Most of those were relaxed by a learned potential and then loosely by DFT, which in a few left the potential's cell as it was.", "In our tests the cohesive energies of 22 transition metals missed by 0.4 eV per atom on average, and a compound carries its elements' errors in proportion.", "In our tests the cohesive energies of Th to Cm missed by up to 1 eV per atom.", "Our list of phases has no other structure of this formula, so none was compared.", "A partly filled 5f shell has several states in r²SCAN, and a calculation can end in one that is up to 0.1 eV per atom above the lowest, with another gap and another ranking of the magnetic orders.", "The moments on neptunium are the spins alone, without the orbital moment, which opposes the spin and is usually as large or larger. The real moments on neptunium, and their order, may be quite different, or they may vanish.", "Neptunium has no stable isotope, so this crystal is radioactive.", "r²SCAN+rVV10 can choose the wrong magnetic order, or give one to a crystal that really has none."], "caution": "Some of these results are doubtful; see the notes after them.", "values": {"formation_energy_eV_per_atom": -2.103, "energy_above_hull_meV_per_atom": 0, "cohesive_energy_eV_per_atom": 5.15, "band_gap_eV": 0.5, "gap_is_direct": true, "least_direct_gap_eV": 0.5, "density_g_per_cm3": 5.24, "volume_Å3_per_atom": 25.84, "magnetic_order": "antiferromagnetic", "kind_of_order_is_decided_in_this_method": true, "net_moment_μB_per_formula_unit": 0.0, "formation_energy_with_spin_orbit_eV_per_atom": -2.102, "band_gap_with_spin_orbit_eV": 0.59, "dimensions_of_bonding": 3, "is_polar": false, "nearest_neighbours_Å": {"Mn–S": 2.59, "Np–S": 2.72, "Ba–S": 3.15}, "neighbours": {"Ba": "8 S at 3.15 to 3.32 Å", "Mn": "6 S at 2.59 Å [MnS₆ octahedron, angles 86 to 94°]", "Np": "6 S at 2.72 Å [distorted NpS₆ trigonal prism]", "S": "1 Mn at 2.59 Å, 1 Np at 2.72 Å and 4 Ba at 3.15 to 3.32 Å"}, "shortest_distances_of_other_pairs_Å": {"Mn–Np": 3.39, "Ba–Mn": 3.93}, "lowest_mixture_of_other_formulas": [{"formula": "Ba2MnS3", "space_group": "Pnma", "share_of_atoms": 0.545, "formation_energy_eV_per_atom": -2.046, "structure_is_from": "the Materials Project"}, {"formula": "BaNpS3", "space_group": "Pnma", "share_of_atoms": 0.455, "formation_energy_eV_per_atom": -2.157, "structure_is_by_analogy": true}], "energy_above_that_mixture_meV_per_atom": -6}, "structure": {"cell": {"a": 12.047, "c": 13.569}, "sites": [["Ba", "18e", 0.3811, 0, 0.25], ["Mn", "6b", 0, 0, 0], ["Np", "6a", 0, 0, 0.25], ["S", "36f", 0.0283, 0.1816, 0.3823]], "relaxed_in": "r²SCAN+rVV10", "before_relaxation": {"source": "a guess, made by putting other elements into another crystal's structure, and relaxing or resizing it with learned potentials", "space_group": "R-3c", "cell": {"a": 12.143, "c": 13.58}, "sites": [["Ba", "18e", 0.3793, 0, 0.25], ["Mn", "6b", 0, 0, 0], ["Np", "6a", 0, 0, 0.25], ["S", "36f", 0.0259, 0.1799, 0.385]]}}, "notes_on_the_results": {"notes": ["Through its 8 S, Ba shares faces with 4 Ba and 2 Mn, edges with 4 Ba and 3 Np, and corners with 4 Ba, 2 Mn and 2 Np. Through its 6 S, Mn shares faces with 6 Ba and 2 Np, and corners with 6 Ba. Through its 6 S, Np shares faces with 2 Mn, edges with 9 Ba, and corners with 6 Ba.", "The formation energy is relative to bcc Ba, antiferromagnetic δ-Mn (lower in r²SCAN+rVV10 than its usual form), α-Np and orthorhombic S₈.", "The relaxed crystal is itself among the listed phases, one built by analogy with a form of Ba₃MnUS₆.", "Its gap is called direct or indirect in the zone of the magnetic cell, which is twice as large as the crystal's primitive cell and folds its bands. r²SCAN puts the filled 5f levels of neptunium too high and the empty ones too low, so the real gap may be much wider than r²SCAN's.", "Spin–orbit coupling changes the gap by at most a third, and on average narrows the direct gaps by under a third of the least one, so the bands are taken not to be inverted by it. Its band edges weren't searched for again with spin–orbit coupling, so its gap with that may be too wide."]}, "run_times": {"relaxation_and_ground_state": ["The learned potential PET-OMat, first guess at the structure, which DFT may not use (22 atoms): 8 s on 4 vCPUs (AMD EPYC).", "r²SCAN+rVV10 single point, 13 runs (spin-polarised): from 21 s (22 atoms, 54 k-points, light settings) to 8.6 min (44 atoms, 54 k-points) on 16 vCPUs, summing to 21 min.", "r²SCAN+rVV10 relaxation (22 atoms, 54 k-points, spin-polarised, 5 steps): 3.5 min on 16 vCPUs (Intel Xeon).", "r²SCAN+rVV10 single point with band energies, 4 runs (44 atoms, spin-polarised): from 2.0 min (12 k-points, bands at 10 k-points) to 6.9 min (54 k-points, bands at 56 k-points) on 16 vCPUs (Intel Xeon), summing to 18 min.", "r²SCAN+rVV10+SOC single point with band energies (44 atoms, 12 k-points, bands at 10 k-points): 21 min on 16 vCPUs (AMD EPYC).", "Together these used 17 vCPU-hours."]}}